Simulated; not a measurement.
{"formula": "CaSn", "space_group": "Cmcm", "property": "phonon-limited electrical resistivity", "method": {"name": "Harmonic phonons and their coupling to the electrons by linear response in PBEsol, with spin–orbit coupling, and then the Boltzmann equation, whose result our own script scales to the converged plasma energy", "program": "dft", "known_error": "In our tests on 16 heavy metals it gave 0.6 to 1.3 times the measured resistivities, and typically 0.85 times."}, "notes": ["The mesh of phonons stands for a supercell 11 Å wide. The electrons' smearing of 0.4 eV, with which the phonons were calculated, can hide a weak charge-density wave. For the sums over the Fermi surface, the phonons and their coupling were interpolated onto a much denser mesh.", "The resistivity that is given without an axis is the inverse of the conductivity's mean over directions, the mean free path is a mean too, and the plasma energy a root mean square.", "In our tests on 19 superconductors, which were without spin–orbit coupling, λ in PBEsol missed the value inferred from experiment by a factor of 1.4 on average.", "It's in PBEsol since the DFT code's linear response in r²SCAN doesn't take spin–orbit coupling."], "caution": "Some of these results are doubtful; see the notes after them.", "structure": {"cell": {"a": 4.818, "b": 11.522, "c": 4.37}, "sites": [["Ca", "4c", 0, 0.1335, 0.25], ["Sn", "4c", 0, 0.4155, 0.25]], "relaxed_in": "r²SCAN", "starting_structure": "a calculated one from the Materials Project"}, "values": {"resistivity_300K_microohm_cm": 41, "resistivity_by_axis_300K_microohm_cm": {"a": 38, "b": 64, "c": 32}, "resistivity_rise_300K_percent_per_K": 0.35, "resistivity_77K_microohm_cm": 7.8, "resistivity_of_8nm_wire_along_best_of_three_axes_300K_microohm_cm": 51, "current_weighted_mean_free_path_300K_nm": 7.5, "drude_lifetime_300K_fs": 13, "electronic_thermal_conductivity_by_wiedemann_franz_300K_W_per_m_K": 18, "plasma_energy_eV": 3.1, "plasma_energy_by_axis_eV": {"a": 3.2, "b": 2.5, "c": 3.5}, "root_mean_square_fermi_speed_1e6_m_per_s": 0.43, "states_of_both_spins_at_fermi_level_per_eV_per_atom": 0.58, "electron_phonon_coupling_lambda": 0.4, "transport_electron_phonon_coupling": 0.4, "phonon_energy_below_which_half_of_the_transport_coupling_lies_meV": 10, "phonon_energy_below_which_half_of_the_resistivity_at_77K_lies_meV": 9.3}, "ground_state": {"method": "r²SCAN", "program": "dft", "energy_above_hull_meV_per_atom": 0, "magnetic_order": "none"}, "notes_on_the_results": {"notes": ["The values aren't for the structure given, but for the one to which it relaxes again in PBEsol without spin–orbit coupling, where its volume is 3.3% smaller.", "The density of states is averaged over much less than 0.1 eV, and a mean over that range differs from it.", "In μΩ cm, the resistivity is 1207 times the transport coupling, λ_tr, over the square of the plasma energy in eV, times 0.98 for how fully 300 K excites the phonons, and times 0.84 for the rest: the current favours the states that scatter least, and the bands change within kT of the Fermi level. The rise with temperature and the value at 77 K are by Ziman's formula, which at 77 K lay 10 to 80% above the full Boltzmann equation in our tests.", "The wire is a square one along c, the best of three directions at right angles, whose walls scatter every electron diffusely. Wires in other directions may differ: in our two tests on cubic metals, they gave up to 7% more in NiAl, and about twice as much in ReO₃.", "The mean free path isn't scaled to the converged plasma energy, and its convergence with the mesh for the Fermi surface wasn't checked. With an eighth of the points on the mesh for the Fermi surface, the resistivity comes out within 1%, and changes by up to 2% along single directions, and the wire's differs by 11%. The density of states on the mesh for the Fermi surface is 6% above the converged one, so λ is probably about as much too high. The figure that is given for the states at the Fermi level is the converged one, and not the mesh's. The phonons' own mesh wasn't refined. The phonons were calculated directly at none of the wavevectors that would double the primitive cell, so an instability there could be missed."]}, "run_times": {"this_property": ["PBEsol single point (4 atoms, 80 k-points): 7 s on 4 vCPUs (AMD EPYC).", "PBEsol relaxation (4 atoms, 336 k-points, 6 steps): 15 s on 4 vCPUs (AMD EPYC).", "PBEsol relaxation (4 atoms, 1,760 k-points, 5 steps): 16 s on 16 vCPUs (AMD EPYC).", "PBEsol+SOC DFPT electron–phonon coupling with its ground state, Boltzmann resistivity and Eliashberg equations (4 atoms, 405 k-points, 15-point q-mesh, 7,680-point fine k- and q-mesh): 46 min on 60 vCPUs (AMD EPYC).", "Together these used 46 vCPU-hours."]}}